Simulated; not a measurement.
{"material": "amorphous Sn₅₉Zn₄₁ oxide", "family": "amorphous oxide semiconductors", "design": {"base": "Sn", "second": "Zn", "second_percent": 41, "third": null, "third_percent": 0, "fourth": null, "fourth_percent": 0}, "nominal_atomic_percent": {"O": 61.39, "Sn": 22.78, "Zn": 15.83}, "method": "The learned potential PET-MAD-S 1.6 cooled 6 melts of about 101 atoms (starting temperature 3300 to 3700 K) at 73 to 240 K/ps, with its pressure corrected to DFT's, to 45% of their starting temperature, and then to 300 K in a few ps. r²SCAN+rVV10 then relaxed each glass's atoms and volume at 0 K. Springs kept the hot anions from pairing. So fast a quench leaves more disorder than a real glass has, and the composition may really crystallise or unmix. VASP then calculated the cells in r²SCAN+rVV10 at one k-point, without spin. A cell counts as relaxed if no force is over 0.15 eV/Å. A learned potential proposes how the ions follow a strain or a field, and directions in which it slides are pinned. That can leave one cell's modulus a fifth too high. The moduli are Voigt's averages, an upper bound. Neighbours are counted within 1.32 times the cation's usual distance to its three nearest anions, and their means are over the cations. The mean bond length averages each kind of bond's median. The formation energy is from the elements' crystals and molecules, whose runs had their own cutoff and k-meshes, with no correction. The electrons' responses are plain r²SCAN's. ε∞ is from our DFT code, by perturbation theory on a 3×3×3 mesh, with the cells as VASP had relaxed them. The ions' part of κ is VASP's, with Born charges from a finite field at one k-point. The spectrum is VASP's, of independent electrons on a 3×3×3 mesh, with the empty bands raised by HSE06's shift. Tauc's line is fitted where α is 30,000 to 200,000 per cm, and no gap is given where it ends well below the cells' lowest transitions. The index is at 633 nm, from our DFT code's ε∞, with that spectrum's dispersion.", "check_against_measurements": {"summary": "Against measurements on dense films and bulk glasses of oxides and oxynitrides, this method's mean error, and its root-mean-square error in a change, were: density 1% low and 5% (45 cases); Young's modulus 18% low and 21% (29 cases); index 1% high and 3% (34 cases); dielectric constant κ 3% low and 37% (76 cases); Tauc gap 13% low and 23% (31 cases, and 1 with no value). Over amorphous materials of all sorts, they were 1% high and 2% for 50 bond lengths, and 1% high and 13% for 53 coordination numbers. No formation energy or thermal conductivity was compared. Those cases had ε∞ from VASP's finite field at one k-point, so the index and κ with our DFT code's ε∞ haven't been compared with measurements.", "properties": {"density": {"bar": "met", "least_change_taken_as_resolved": "12%"}, "Young's modulus": {"bar": "missed, with an error in a change of 21% (23% among films), against a bar of 11% and 64% for predicting no change", "least_change_taken_as_resolved": "26%"}, "refractive index": {"bar": "missed, with an error in a change of 4.1% among films, against a bar of 3.5% and 19% for predicting no change", "least_change_taken_as_resolved": "7%"}, "dielectric constant κ": {"bar": "missed, with an error in a change of 37% (45% among films), against a bar of 15% and 90% for predicting no change", "least_change_taken_as_resolved": "57%"}, "mean bond length": {"bar": "missed, with an error in a change of 2.7% among films, against a bar of 2% and 22% for predicting no change", "least_change_taken_as_resolved": "4%"}, "mean coordination number": {"bar": "missed, with an error in a change of 13% (15% among films), against a bar of 10% and 69% for predicting no change", "least_change_taken_as_resolved": "17%"}}}, "density_g_per_cm3": {"mean": 6.374, "standard_error": 0.029, "cells": 6}, "youngs_modulus_gpa": {"mean": 122.618, "standard_error": 2.334, "cells": 6}, "refractive_index": {"mean": 2.133, "standard_error": 0.014, "cells": 4}, "static_dielectric_constant": {"mean": 15.091, "standard_error": 0.893, "cells": 4}, "mean_coordination": {"mean": 5.325, "standard_error": 0.025, "cells": 6}, "mean_bond_length_angstrom": {"mean": 2.05, "standard_error": 0.003, "cells": 6}, "formation_energy_ev_per_atom": {"mean": -1.705, "standard_error": 0.005, "cells": 6}, "reuss_lower_bound_on_youngs_modulus_gpa": 115.159, "neighbours": {"O": {"Sn": {"number": 2.156, "median_distance_angstrom": 2.065}, "Zn": {"number": 1.194, "median_distance_angstrom": 2.023}}, "Sn": {"O": {"number": 5.812, "median_distance_angstrom": 2.065}}, "Zn": {"O": {"number": 4.625, "median_distance_angstrom": 2.023}}}, "notes_on_the_results": {"remarks": ["1 of the 6 melts showed Bragg peaks at first, and ended amorphous only when cooled again, faster.", "HSE06's highest filled and lowest empty levels at Γ, which may be a defect's, lie 2.16, 2.54, 2.04, 2.42 eV apart in the cells. It puts the six levels on each side of the gap 1.19 eV further apart, on average, than r²SCAN does.", "No Tauc gap is given, since the fitted line ends below the cells' lowest transitions.", "The cells' own indices are 2.132, 2.114, 2.171, 2.114, and those cells' mean density is 6.356 g/cm³."]}, "run_times": ["r²SCAN response to a field in our DFT code, 4 runs (101 atoms): 26 to 30 s each on one H100."]}